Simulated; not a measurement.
{"formula": "AgSb2F11", "space_group": "I4/mcm", "property": "electric field gradients and quadrupole couplings", "method": {"name": "r²SCAN", "program": "dft", "known_error": "In our tests on 74 crystals, 83 quadrupole couplings of various elements lay typically 10% from the measured ones, and within 25% four times in five, though small ones can be far off."}, "notes": ["The gradients are for atoms at rest. Vzz is the tensor's principal value of largest size. A coupling is the size of eQVzz/h, for the isotope's tabulated quadrupole moment Q (Stone, IAEA, INDC(NDS)-0833, 2021). A site's number counts its element's sites in the structure's order.", "Spin–orbit coupling is left out, which can move the gradients at and beside Sb. In our tests it moved some heavy elements' by next to nothing, and Bi's in Bi₂Se₃ by over half.", "The remaining notes are on the crystal's structure and ground state.", "r²SCAN puts Cu's and Ag's filled d levels too high, so such a compound's gap is typically 1 to 2 eV too narrow, and can close.", "With spin–orbit coupling a gap in r²SCAN is usually too narrow, so it needn't be nearer the real one than the gap without."], "values": {"sites": {"Ag": {"Vzz_1e21_V_per_m2": 2.1, "asymmetry": 0.0}, "Sb": {"Vzz_1e21_V_per_m2": 10.9, "asymmetry": 0.03, "Vzz_axis": "at right angles to c (towards a neighbouring F)", "isotope": "121Sb", "quadrupole_coupling_size_MHz": 144, "highest_NQR_line_MHz": 43.1}, "F1": {"Vzz_1e21_V_per_m2": 20.9, "asymmetry": 0.1}, "F2": {"Vzz_1e21_V_per_m2": 15.9, "asymmetry": 0.01}, "F3": {"Vzz_1e21_V_per_m2": 17.7, "asymmetry": 0.1}}}, "structure": {"cell": {"a": 9.122, "c": 10.527}, "sites": [["Ag", "4a", 0, 0, 0.25], ["Sb", "8h", 0.1594, 0.6594, 0], ["F", "4d", 0, 0.5, 0], ["F", "8h", 0.3032, 0.8032, 0], ["F", "32m", 0.0519, 0.2428, 0.3728]], "relaxed_in": "r²SCAN", "starting_structure": "a calculated one from the Alexandria database"}, "ground_state": {"method": "r²SCAN", "program": "dft", "energy_above_hull_meV_per_atom": 18, "magnetic_order": "none"}, "notes_on_the_results": {"notes": ["Among the atoms of Sb, Vzz lies along 2 different directions.", "By Löwdin's projections, Sb's p orbital along the axis of Vzz holds 0.48 electrons, and the two across it 0.48 each on average. These counts move charge from anions to cations, so they compare only between sites with like neighbours, and to about 0.03 electron. In our tests an imbalance of under 0.2 electron followed the gradient poorly."]}, "run_times": {"this_property": ["r²SCAN single point with electric field gradients (28 atoms, 5×5×5 k-mesh): 8 s on 16 vCPUs (AMD EPYC).", "r²SCAN single point (28 atoms, 5×5×5 k-mesh): 11 s on 16 vCPUs (AMD EPYC).", "Together these used 5.1 vCPU-minutes."]}}